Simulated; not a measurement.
{"formula": "BaRhSi3", "space_group": "I4mm", "property": "plasma frequency and Fermi velocity", "method": {"name": "r²SCAN", "program": "The DFT code and BoltzTraP2 26.3.1", "known_error": "In our tests on 28 metals, its plasma frequencies missed the measured ones by 13% in the median and were mostly too high, most of all in the magnets Fe and FeSn, at 1.7 and 2.6 times the measured."}, "notes": ["BoltzTraP2 interpolated the bands from 180 irreducible k-points. The sums over the Fermi surface are at 300 K, without spin–orbit coupling. The plasma frequency is Drude's, unscreened. All electrons are taken to have one mean free path λ, which isn't calculated. Correlations that make electrons heavier are left out."], "structure": {"cell": {"a": 4.353, "c": 10.227}, "sites": [["Ba", "2a", 0, 0, 0], ["Rh", "2a", 0, 0, 0.3495], ["Si", "2a", 0, 0, 0.6036], ["Si", "4b", 0, 0.5, 0.2456]], "relaxed_in": "r²SCAN", "starting_structure": "a calculated one from the Alexandria database"}, "values": {"plasma_frequency_eV": 4.02, "rms_fermi_velocity_1e5_m_per_s": 5.97, "resistivity_times_mean_free_path_1e-16_ohm_m2": 19.6, "lowest_plasma_frequency_eV": 3.93, "highest_plasma_frequency_eV": 4.19, "resistivity_times_mean_free_path_along_best_axis_1e-16_ohm_m2": 18.5, "resistivity_times_mean_free_path_along_worst_axis_1e-16_ohm_m2": 20.2}, "ground_state": {"method": "r²SCAN", "program": "dft", "energy_above_hull_meV_per_atom": 73, "magnetic_order": "none"}, "notes_on_the_results": {"notes": ["The plasma frequency is 3.93 eV in the ab plane and 4.19 along c, with a root mean square of 4.02. On their own k-mesh, these sums have 0.34 states per eV and atom at the Fermi level.", "The resistivity times λ is 20.2 × 10⁻¹⁶ Ω m² in the ab plane and 18.5 along c, with a harmonic mean of 19.6."]}, "run_times": {"this_property": ["r²SCAN single point with band energies, 3 runs (5 atoms, 512 k-points): from 18 s (bands at 89 k-points) to 22 s (bands at 180 k-points) on 4 vCPUs (AMD EPYC), summing to 58 s.", "BoltzTraP2, band interpolation and Boltzmann transport, 2 runs (5 atoms, 4 bands): 6 s (89 irreducible k-points) and 6 s (180 irreducible k-points) on 4 vCPUs (AMD EPYC).", "Together these used 4.7 vCPU-minutes."]}}